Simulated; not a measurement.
{"formula": "Ca2CuZn2P3", "space_group": "P6_3/mmc", "property": "Seebeck coefficient against doping and temperature", "of": {"carriers": "holes"}, "method": {"name": "Boltzmann equation at a constant relaxation time, on r²SCAN's bands with spin–orbit coupling", "program": "The DFT code and BoltzTraP2 26.3.1", "known_error": "In our tests on 18 doped crystals with gaps under 1 eV in r²SCAN, it missed 76 measured coefficients by 24 μV/K in the median, and nine in ten by under 100. Our checks add no k-points between the lines that a note describes, so a value can occasionally be off by several times what they show, above all where many bands cross near an edge, as in a supercell."}, "notes": ["The undoped values hang on the gap, and the coefficient above all on the assumption that electrons and holes have the same relaxation time. At 300 K they hold only for a perfect crystal, since a real one's defects can outnumber so few carriers.", "Each mass is that of one parabolic band with as many holes and the same conductivity or Seebeck coefficient. Those are of the holes alone, and count the undoped crystal's own among them.", "While one sign of carrier conducts, the coefficient depends on how the relaxation time changes with energy, and not on its length. The second set of values has scattering in proportion to the density of states, which in doped crystals missed measurements by more, nearly always falling short, and sometimes had the wrong sign.", "The highest power factor is sought among the dopings of 10¹⁷ to 10²¹ per cm³ that give the coefficient the carriers' own sign, and leave the Fermi level within 0.5 eV of the gap.", "Doping only moves the Fermi level in the static crystal's bands, which is crude at 10²¹ per cm³. Phonon drag and polarons are left out, and whether the crystal can be so doped or so heated isn't calculated."], "caution": "Some of these results are doubtful; see the notes after them.", "values": {"net_doping_per_cm3": [1e+18, 1e+19, 1e+20, 1e+21], "seebeck_coefficient_microvolt_per_K": {"300 K": [449, 260, 104, null], "600 K": [193, 334, 164, null], "900 K": [46, 157, 196, null]}, "seebeck_coefficient_with_scattering_by_density_of_states_microvolt_per_K": {"300 K": [366, 184, 76, null], "600 K": [353, 292, 136, null], "900 K": [256, 269, 174, null]}, "seebeck_coefficient_by_axis_microvolt_per_K": {"a": {"300 K": [451, 262, 106, null], "600 K": [272, 341, 166, null], "900 K": [112, 203, 198, null]}, "c": {"300 K": [null, null, null, null], "600 K": [-448, null, null, null], "900 K": [null, null, null, null]}}, "conductivity_over_relaxation_time_1e18_per_ohm_m_s": {"300 K": [0.077, 0.76, 7.2, null], "600 K": [0.2, 0.75, 7.1, null], "900 K": [1.3, 1.5, 6.9, null]}, "conductivity_over_relaxation_time_by_axis_1e18_per_ohm_m_s": {"a": {"300 K": [0.11, 1.1, 11, null], "600 K": [0.26, 1.1, 10, null], "900 K": [1.7, 2.1, 10, null]}, "c": {"300 K": [null, null, null, null], "600 K": [0.065, null, null, null], "900 K": [null, null, null, null]}}, "undoped_seebeck_coefficient_microvolt_per_K": {"300 K": 121, "600 K": 48, "900 K": 31}, "undoped_seebeck_coefficient_with_scattering_by_density_of_states_microvolt_per_K": {"300 K": 540, "600 K": 316, "900 K": 253}, "undoped_seebeck_coefficient_by_axis_microvolt_per_K": {"a": {"300 K": 349, "600 K": 153, "900 K": 98}, "c": {"300 K": -737, "600 K": -505, "900 K": null}}, "undoped_conductivity_over_relaxation_time_1e18_per_ohm_m_s": {"300 K": 0.00092, "600 K": 0.17, "900 K": 1.3}, "undoped_conductivity_over_relaxation_time_by_axis_1e18_per_ohm_m_s": {"a": {"300 K": 0.0011, "600 K": 0.22, "900 K": 1.7}, "c": {"300 K": 0.00058, "600 K": 0.083, "900 K": null}}, "undoped_carriers_of_each_sign_per_cm3": {"300 K": 7100000000000000.0, "600 K": 1.4e+18, "900 K": 1.1e+19}, "fermi_level_below_the_valence_band_top_eV": {"300 K": [-0.06, 0.0, 0.1, null], "600 K": [-0.15, -0.07, 0.08, null], "900 K": [-0.14, -0.11, 0.05, null]}, "conductivity_mass_in_electron_masses": {"300 K": [0.37, 0.37, 0.39, null], "600 K": [0.39, 0.39, 0.4, null], "900 K": [0.4, 0.4, 0.41, null]}, "seebeck_mass_in_electron_masses": {"300 K": [0.71, 0.74, 0.81, null], "600 K": [0.76, 0.76, 0.75, null], "900 K": [0.72, 0.72, 0.7, null]}, "highest_power_factor_over_relaxation_time_1e10_W_per_m_K2_s": {"300 K": 8.1, "600 K": 19, "900 K": 28}, "doping_at_that_power_factor_per_cm3": {"300 K": 7e+19, "600 K": 1e+20, "900 K": 2e+20}, "seebeck_coefficient_at_that_power_factor_microvolt_per_K": {"300 K": 125, "600 K": 153, "900 K": 157}, "gap_of_these_bands_eV": 0.41}, "structure": {"cell": {"a": 4.015, "c": 21.465}, "sites": [["Ca", "4e", 0, 0, 0.1586], ["Cu", "2c", "1/3", "2/3", 0.25], ["Zn", "4f", "1/3", "2/3", 0.5424], ["P", "2d", "1/3", "2/3", 0.75], ["P", "4f", "1/3", "2/3", 0.0749]], "relaxed_in": "r²SCAN", "starting_structure": "a measured one from the Crystallography Open Database"}, "ground_state": {"method": "r²SCAN", "program": "dft", "energy_above_hull_meV_per_atom": 0, "magnetic_order": "none"}, "notes_on_the_results": {"notes": ["The undoped crystal's own electrons and holes change the coefficient by 10 μV/K or more up to 10¹⁹ per cm³ at 600 K and up to 10¹⁹ at 900 K, and the second set's often at heavier doping and lower temperature too. Those values hang on the gap, and on giving electrons and holes the same relaxation time. r²SCAN usually makes a gap too narrow. HSE06 gives these bands a gap of 0.88 eV.", "The bands have a gap of 0.41 eV, against a gap of 0.43 eV without spin–orbit coupling.", "The sums count the calculated bands' states within 1.2 eV of the band edges, with BoltzTraP2's limit on the Fermi function's argument (fd._FD_XMAX) set to 60. For the second set, our script finds the mean squared velocity at each energy in bins of 0.005 meV, on up to eight randomly shifted k-meshes.", "BoltzTraP2 interpolated the bands from 355 k-points that symmetry leaves distinct, and misses further points near the edges by about 3 meV. The crystal's lattice planes lie up to 21.5 Å apart, so each k-point near a band edge was put on a line of 16 across the zone, at right angles to those planes. As a check, the sums were repeated with lines of half as many, and with a Fourier series that is smoother from one line to the next, each time with other random shifts. That changes the given tables of Seebeck coefficients and conductivities by 5% or less, with a coefficient's size taken as at least 86 μV/K and at most 500. Any that it changes by over 5%, or doesn't give, is null, as is an axis's coefficient wherever its conductivity is. So is any mass or power factor that rests on one, or itself changes by over 10%, or whose best doping isn't settled.", "A Seebeck coefficient is also null where the Fermi level would lie over 0.5 eV beyond the gap, which wasn't calculated.", "The values without an axis are for grains of all orientations side by side. It can conduct under 5% as well along c as it does at best, so the coefficient there is of little use, and a few carriers of the other sign can set it.", "The remaining notes are on the crystal's structure and ground state.", "In r²SCAN, a gap as narrow as this crystal's is often half the real one, or less."]}, "run_times": {"this_property": ["r²SCAN+SOC single point with band energies, 4 runs (16 atoms, 98 k-points): from 22 s (bands at 24 k-points) to 3.3 min (bands at 226 k-points) on 16 vCPUs, summing to 5.7 min.", "BoltzTraP2, band interpolation and Boltzmann transport, 3 runs (16 atoms, 13 bands): from 7 s (199 irreducible k-points) to 33 s (355 irreducible k-points) on 4 vCPUs (AMD EPYC), summing to 69 s.", "Together these used 96 vCPU-minutes."]}}